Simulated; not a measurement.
{"formula": "FeNi9Pt2", "space_group": "P4/mmm", "property": "relaxed structure and formation energy", "method": {"name": "r²SCAN", "program": "dft", "known_error": "On magnetic metals in our tests, it missed measured formation enthalpies by 0.08 eV per atom and volumes by 2% on average. Its competing phases and elements may have used any of our builds. Put on one zero, their energies agreed within 0.13 meV per atom in nine of ten, but about one magnetic run in fifty ended in another state."}, "notes": ["A learned potential took the relaxation's first steps, and DFT finished it. No distortion of lower symmetry was looked for, except any that an order of spins or orbitals brings, so the crystal may be unstable against one.", "The values with spin–orbit coupling rest on a further run, with no atom moved and the spins started along c. All the others leave it out.", "The hull is built from a list of measured and predicted phases of these elements, in the same method. Most of those were relaxed by a learned potential and then loosely by DFT, which in a few left the potential's cell as it was.", "In our tests the cohesive energies of 22 transition metals missed by 0.4 eV per atom on average, and a compound carries its elements' errors in proportion.", "The states at the Fermi level are averaged over about 0.1 eV.", "A label such as Ni1 counts that element's sites, in the structure's order.", "The formation energy is relative to ferromagnetic bcc Fe, ferromagnetic fcc Ni and fcc Pt.", "Our list of phases has no other structure of this formula, so none was compared.", "r²SCAN puts the magnetic metals Cr, Fe and Co too low in energy beside many of their compounds, so one that has been made can seem unstable, most of all where that element is among its competing phases. In our tests, the formation energies of CoSb, Co₂P, Zr₂Co, HfCo₂, FeGe, FeSi and Cr₃Si lay about 0.1 to 0.2 eV per atom above measured ones, but those of Pt's alloys with Cr or Fe (CrPt₃, FePt, FePt₃ and Fe₃Pt) lay about as far below.", "r²SCAN can give a metal moments that are too large, or that the real one lacks, and can choose the wrong order."], "values": {"formation_energy_eV_per_atom": -0.099, "energy_above_hull_meV_per_atom": 12, "cohesive_energy_eV_per_atom": 4.92, "band_gap_eV": 0.0, "states_at_fermi_level_per_eV_per_atom": 0.93, "unenhanced_sommerfeld_coefficient_mJ_per_K2_per_mol_of_atoms": 2.2, "density_g_per_cm3": 11.68, "volume_Å3_per_atom": 11.54, "magnetic_order": "ferromagnetic", "kind_of_order_is_decided_in_this_method": true, "net_moment_μB_per_formula_unit": 10.64, "formation_energy_with_spin_orbit_eV_per_atom": -0.096, "band_gap_with_spin_orbit_eV": 0.0, "states_at_fermi_level_with_spin_orbit_per_eV_per_atom": 0.95, "dimensions_of_bonding": 3, "is_polar": false, "nearest_neighbours_Å": {"Fe–Ni": 2.47, "Ni–Ni": 2.47, "Ni–Pt": 2.54}, "neighbours": {"Fe": "12 Ni (8 at 2.47 and 4 at 2.54 Å) [cuboctahedron]", "Ni1": "8 Ni at 2.47 Å and 4 Fe at 2.54 Å [cuboctahedron]", "Ni2": "8 Ni (4 at 2.54 and 4 at 2.58 Å) and 4 Pt at 2.55 Å [cuboctahedron]", "Ni3": "4 Pt at 2.54 Å and 8 Ni (4 at 2.55 and 4 at 2.58 Å) [cuboctahedron]", "Ni4": "2 Fe at 2.47 Å, 8 Ni (2 at 2.47, 4 at 2.54 and 2 at 2.55 Å) and 2 Pt at 2.59 Å [cuboctahedron]", "Pt": "12 Ni (4 at 2.54, 4 at 2.55 and 4 at 2.59 Å) [cuboctahedron]"}, "shortest_distances_of_other_pairs_Å": {"Fe–Pt": 3.56, "Fe–Fe": 3.59, "Pt–Pt": 3.59}, "lowest_mixture_of_other_formulas": [{"formula": "Ni3Pt", "space_group": "Pm-3m", "share_of_atoms": 0.333, "formation_energy_eV_per_atom": -0.09, "structure_is_from": "the Materials Project"}, {"formula": "FeNi2Pt", "space_group": "P4/mmm", "share_of_atoms": 0.333, "formation_energy_eV_per_atom": -0.242, "structure_is_from": "Alexandria"}, {"formula": "Ni", "share_of_atoms": 0.333}], "energy_above_that_mixture_meV_per_atom": 12}, "structure": {"cell": {"a": 3.593, "c": 10.73}, "sites": [["Fe", "1a", 0, 0, 0], ["Ni", "1c", 0.5, 0.5, 0], ["Ni", "2e", 0, 0.5, 0.5], ["Ni", "2h", 0.5, 0.5, 0.3268], ["Ni", "4i", 0, 0.5, 0.1578], ["Pt", "2g", 0, 0, 0.3314]], "relaxed_in": "r²SCAN", "before_relaxation": {"source": "a calculated one from the Alexandria database", "space_group": "P4/mmm", "cell": {"a": 3.623, "c": 10.853}, "sites": [["Fe", "1a", 0, 0, 0], ["Ni", "1c", 0.5, 0.5, 0], ["Ni", "2e", 0, 0.5, 0.5], ["Ni", "2h", 0.5, 0.5, 0.3272], ["Ni", "4i", 0, 0.5, 0.1579], ["Pt", "2g", 0, 0, 0.3314]]}}, "run_times": {"relaxation_and_ground_state": ["The learned potential PET-OMat, first guess at the structure, which DFT may not use (12 atoms): 8 s on 4 vCPUs (AMD EPYC).", "r²SCAN single point, 5 runs (12 atoms): from 11 s (256 k-points, light settings) to 26 s (392 k-points, spin-polarised, light settings) on 4 vCPUs (AMD EPYC), summing to 92 s.", "r²SCAN single point, 10 runs (spin-polarised): from 17 s (12 atoms, 600 k-points) to 2.1 min (48 atoms, 196 k-points) on 16 vCPUs (AMD EPYC), summing to 7.7 min.", "r²SCAN relaxation, 3 runs (spin-polarised, 4 steps): from 14 s (12 atoms, 288 k-points) to 2.2 min (48 atoms, 121 k-points) on 16 vCPUs (AMD EPYC), summing to 3.0 min.", "r²SCAN single point with band energies (12 atoms, 600 k-points, bands at 170 k-points, spin-polarised): 28 s on 16 vCPUs (AMD EPYC).", "r²SCAN single point with density of states (12 atoms, 128 k-points, 1,024-point k-mesh for the density of states, spin-polarised): 16 s on 16 vCPUs (AMD EPYC).", "r²SCAN+SOC single point with density of states (12 atoms, 128 k-points, 1,024-point k-mesh for the density of states): 39 s on 16 vCPUs (AMD EPYC).", "Together these used 3.3 vCPU-hours."]}}